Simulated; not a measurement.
{"fragment": "cyclo[CCCCCH(O)CH]", "formula": "C6H2O", "face": "Mo(110)", "about": "Part of a network of reactions for the thermal atomic layer deposition of Mo on itself. The slab was cut from the crystal at rev-vdW-DF2's lattice (a = 3.149 Å), and is 6.7 Å thick, with its lowest 50% of atoms held. In rev-vdW-DF2's tests of this slab with Cl, CO and an adatom, a finer k-mesh than the energies' moved an energy of adsorption by up to 0.03 eV (1.5%), a wider cell (where the site was the same) by 0.02 eV (0.8%), and more held layers by 0.02 eV (0.9%), where the percentages are of those energies' mean size. ", "method": "Plane-wave PAW DFT. rev-vdW-DF2 made the structures and vibrations, from starts that learned potentials proposed, and r²SCAN+rVV10, optB88-vdW and RPBE are single points on those structures. optB88-vdW is close kin to rev-vdW-DF2, so their agreement shows little, and RPBE has no dispersion, so it binds large fragments too weakly. A star marks what is adsorbed. Each fragment is alone in its cell on a clean face, where a film that grows is crowded and rough. Energies are electronic, with no zero-point energy unless they say so. The slab is Mo64, with its lowest 32 atoms held, in a cell of 1.12 nm² by 22.5 Å, with a dipole correction. Its k-mesh is 2×2 shifted for structures and 3×3 for energies, which are extrapolated from a Gaussian smearing of 0.2 eV. Each energy had a search for lower electronic states. rev-vdW-DF2's also tested for a magnet, and the other methods have spin only where it found one. Free molecules and solids were relaxed in rev-vdW-DF2 too, in cells and meshes of their own, and each method has one cutoff for them and the slab. Atoms count as bonded within 1.22 times the sum of their covalent radii plus 0.1 Å, and hollows of different stacking aren't told apart. Wavenumbers are with the slab held still, so by the reduced mass the stretch of a bond to one of its atoms is too low, by up to about half where that atom is much the lighter.", "search": "The learned potential PET-MAD relaxed 112 starts, which were made by docking it at random sites. It then tried 96 changes to the lowest. Another learned potential relaxed 144 more starts. DFT relaxed 5 of the proposed structures.", "known_errors": ["Against 9 binding energies of H, O and small molecules on Ru, Rh and Ir, derived from measurements, the mean absolute error was 0.33 eV (29% of the mean size) in rev-vdW-DF2, 0.49 (43%) in r²SCAN+rVV10, 0.33 (29%) in optB88-vdW and 0.29 (25%) in RPBE. In rev-vdW-DF2, all of them were too strong. RPBE's error is mostly that of NH₃ and two alkanes, which it binds too weakly or not at all. In rev-vdW-DF2, 7 differences between them of over 0.2 eV (0.61 on average) were 25% off, and 100% had the right sign. So rev-vdW-DF2 missed our pass mark (0.2 eV and 25%, with differences under 50% off and 85% right in sign). Trends between faces are barely tested. No measured case had a halogen, a precursor or a large ligand, or was on Mo or a compound.", "A random 75 early fragments were searched again, about three times as hard and from another seed. In rev-vdW-DF2 that found a state over 0.1 eV lower (3% of a mean formation energy) in 6 of them, by at most 0.8 eV. The larger ones among them had had about 50 to 65 starts on PET-MAD, where later ones have 112."], "first_starts_that_became_something_else_on_PET-MAD": {"cyclo[C(O)CCCCCH]* + H*": 31, "cyclo[CCCCCHCH]* + O*": 4, "cyclo[C(C)CCCHCH]* + O*": 2, "cyclo[C(C)CCCH(O)CH]*": 2, "others": 2}, "formation_energy_eV": {"reaction": "H2O(g) + 6 CH4(g) → cyclo[CCCCCH(O)CH]* + 12 H2(g)", "rev-vdW-DF2": 6.27, "r²SCAN+rVV10": 7.05, "optB88-vdW": 6.43, "RPBE": 8.75, "range": "2.48 eV, 35% of their mean size (0.78 eV without RPBE)", "signs": "agree"}, "in_rev-vdW-DF2": {"bonded": "O to 2 Mo; C to 2 Mo; C to 3 Mo (×3); C to 1 Mo", "bonds_to_the_slab_Å": {"O1–Mo(s)": [2.17, 2.17], "C4–Mo(s)": [2.13, 2.29], "C5–Mo(s)": [2.18, 2.24, 2.36], "C6–Mo(s)": [2.18, 2.23, 2.24], "C7–Mo(s)": [2.2, 2.29, 2.48], "C8–Mo(s)": [2.37]}, "own_bonds_Å": {"O1–C2": 1.47, "C2–H3": 1.11, "C2–C4": 1.5, "C4–C5": 1.41, "C5–C6": 1.47, "C6–C7": 1.45, "C2–C8": 1.54, "C7–C8": 1.44, "C8–H9": 1.1}, "bader_charge_e": -2.69, "bader_charges_e": {"O1": -1.04, "C2": 0.46, "H3": 0.05, "C4": -0.48, "C5": -0.51, "C6": -0.55, "C7": -0.44, "C8": -0.22, "H9": 0.04}, "work_function_eV": {"clean": 4.84, "with_it": 4.59}, "d_band_centre_of_the_bonded_atoms_when_clean_eV": -0.21, "largest_move_of_a_slab_atom_Å": 0.16, "wavenumbers_cm-1": "176 186 246 294 375 393 436 469 510 524 567 582 627 734 793 829 889 904 960 1027 1156 1184 1205 1265 1291 2908 2976", "poses_and_their_eV_above_it_on_the_structures_mesh": [["O to 2 Mo; C to 2 Mo; C to 3 Mo (×3); C to 1 Mo", 0.0], ["O to 3 Mo; C to 3 Mo (×4); C to 1 Mo", 0.04], ["O to 3 Mo; C to 3 Mo (×3); C to 2 Mo (×2)", 0.07], ["O to 2 Mo; C to 3 Mo (×4); C to 1 Mo", 0.1]], "structure_Å": "O1 0.00 0.00 1.77; C2 -1.23 -0.48 2.40; H3 -1.17 -0.23 3.48; C4 -2.40 0.12 1.66; C5 -3.60 -0.59 1.47; C6 -3.66 -2.05 1.46; C7 -2.41 -2.76 1.65; C8 -1.27 -1.98 2.06; H9 -0.35 -2.51 2.35; Mo(s) -0.51 1.27 0.09; Mo(s) 0.57 -1.28 0.11; Mo(s) -3.25 1.32 0.13; Mo(s) -2.16 -1.38 -0.05; Mo(s) -5.13 -1.24 0.07; Mo(s) -4.06 -3.80 0.12; Mo(s) -1.34 -3.99 0.05"}, "run_times": ["a search for a fragment's poses with the learned potential PET-MAD (73 atoms): 372 s on 16 vCPUs (AMD EPYC).", "relaxations with a learned potential, and not DFT (73 atoms): 20 s on one shared H100.", "rev-vdW-DF2 relaxation of a slab, 6 runs (64 to 73 atoms): 29 to 94 s each on 16 vCPUs (AMD EPYC).", "rev-vdW-DF2 single point on a slab, with a search for lower electronic states, 4 runs (64 to 73 atoms): 19 to 252 s each on 16 vCPUs (AMD EPYC).", "r²SCAN+rVV10 single point on a slab, with a search for lower electronic states, 2 runs (64 to 73 atoms): 113 to 123 s each on 16 vCPUs (AMD EPYC).", "optB88-vdW single point on a slab, with a search for lower electronic states, 2 runs (64 to 73 atoms): 37 to 56 s each on 16 vCPUs (AMD EPYC).", "RPBE single point on a slab, with a search for lower electronic states, 2 runs (64 to 73 atoms): 32 to 34 s each on 16 vCPUs (AMD EPYC).", "rev-vdW-DF2 force constants of an adsorbate by finite differences in the DFT code, 2 runs (73 atoms): 256 to 385 s each on 16 vCPUs (AMD EPYC)."]}